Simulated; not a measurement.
{"formula": "GdOs2Al2B", "space_group": "P4/mmm", "property": "optical response and colour of a metal", "method": {"name": "r²SCAN", "program": "dft", "known_error": "In our tests on 21 metals, its reflectance near 633 nm missed the measured one by 4 percentage points in the median, but by 19 to 28 in copper, TiN and AuAl₂, and in an earlier test by 38 in VN."}, "notes": ["The spectrum is that of independent particles, without local fields or spin–orbit coupling. The free electrons' damping isn't calculated, but taken as 0.1 eV. The transitions between bands are smeared by 0.1 eV, and their lifetimes, which would smooth peaks and dips, are left out.", "A reflectance is a flat surface's at normal incidence, and the colour is that of its mirror reflection in daylight. They and ε are means over polarisations. The film is free-standing and has that mean ε, and the sunlight is AM1.5G. The sphere is far smaller than the wavelength, and a value for a range is a mean over photon energy. The dip is the lowest clear local minimum from 390 to 750 nm, and its place is only rough.", "These are the figures of the magnetic order that is given, and can change much with that order. The plasma energy and colour can be far off if the moments are false. r²SCAN misplaces the f levels of Gd, so the transitions from or to them are unreliable.", "The lowest plasmon is taken as the first energy at which ε₁ rises through zero with an ε₂ under 2, or under 5 if that zero is sharp. The strongest peak of energy loss can lie far higher. Over 8 eV ε₁ often grazes zero, so the plasmon can be many eV wide, and another zero could have counted. Its energy hasn't been tested against measurement.", "The remaining notes are on the crystal's structure and ground state.", "r²SCAN can choose the wrong magnetic order in a metal."], "values": {"unscreened_plasma_energy_of_free_electrons_eV": 3.52, "least_unscreened_plasma_energy_over_polarisations_eV": 3.32, "polarisation_of_plasmon_and_onset": "along c", "lowest_plasmon_eV": 15.24, "interband_onset_eV": null, "reflectance_percent": {"450 nm": 34, "550 nm": 40, "633 nm": 45, "650 nm": 45}, "permittivity_at_633_nm": {"ε1": 2.5, "ε2": 14}, "dip_in_reflectance": {"wavelength_nm": 420, "reflectance_percent": 33}, "interband_ε2": {"0.5 eV": 44, "0.75 eV": 32, "1 eV": 24, "1.25 eV": 19, "1.5 eV": 15, "2 eV": 14, "3 eV": 8.6, "5 eV": 9.9}, "colour_CIELAB": {"L*": 70, "a*": 3, "b*": 8, "C*": 9}, "sunlight_absorbed_by_an_opaque_piece_percent": 52, "daylight_through_a_10_nm_film_percent": 38, "width_of_hyperbolic_range_eV": 0.0, "absorption_of_a_small_sphere_in_water_um2_per_um3": {"400 to 700 nm": 16, "700 to 1350 nm": 7.7}, "mean_interband_ε2_from_800_to_2500_nm": 26}, "structure": {"cell": {"a": 4.2, "c": 5.475}, "sites": [["Gd", "1a", 0, 0, 0], ["Os", "2e", 0, 0.5, 0.5], ["Al", "2h", 0.5, 0.5, 0.2379], ["B", "1b", 0, 0, 0.5]], "relaxed_in": "r²SCAN", "starting_structure": "a calculated one, made by putting other elements into a structure from the Materials Project or the Crystallography Open Database and relaxing it with the learned potential PET-OMat"}, "ground_state": {"method": "r²SCAN", "program": "dft", "energy_above_hull_meV_per_atom": 15, "magnetic_order": "ferromagnetic"}, "notes_on_the_results": {"notes": ["The free electrons' plasma energy is 3.52 eV (3.3 across c and 3.9 along c). The plasmon is given for light polarised along c, where the crystal conducts best. That polarisation's ε₁ first rises through zero at 1.62 eV, but with an ε₂ of 14 that is too damped to count as a plasmon. The lowest zero that is sharp, or has little loss, is the plasmon at 15.24 eV.", "Up to 8 eV, the mean ε₂ of the transitions between bands has local peaks of 44 at 0.5 eV, 11 at 4.2 eV and 9.3 at 7.1 eV. For light polarised along c, the ε₂ of the transitions between bands is already over 1 at 0.3 eV, the lowest energy that is looked at, so no onset is given. A clear window, in which it stays under 1 just above the plasmon, is looked for only where the plasmon lies under 5 eV.", "The absorption of a small sphere of it in water has no strong, clear peak between 0.5 and 5 eV, but rises to 42 μm² per μm³ by 5 eV. The sphere's plasmon needs ε₁ near −3.5 and a small ε₂.", "From 1.10 eV to 1.62 eV, ε₁ is negative for one polarisation and positive for another, and that is the widest of several such stretches. But to count as hyperbolic it has to be larger in size than ε₂ in both, and no such range is 0.05 eV wide. Within that stretch it comes nearest at 1.20 eV, where ε is 2.3 + 20i across c and −7.4 + 19i along c."]}, "run_times": {"this_property": ["r²SCAN single point with independent-particle optics (6 atoms, 864 k-points, 86 bands, k·p interpolation between the k-points, spin-polarised): 57 s on 4 vCPUs (AMD EPYC)."]}}